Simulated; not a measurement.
{"formula": "Nb6MnCu", "space_group": "I4/mmm", "property": "relaxed structure and formation energy", "method": {"name": "r²SCAN", "program": "dft", "known_error": "On magnetic metals in our tests, it missed measured formation enthalpies by 0.08 eV per atom and volumes by 2% on average. Its competing phases and elements may have used any of our builds. Put on one zero, their energies agreed within 0.13 meV per atom in nine of ten, but about one magnetic run in fifty ended in another state."}, "notes": ["A learned potential took the relaxation's first steps, and DFT finished it. No distortion of lower symmetry was looked for, except any that an order of spins or orbitals brings, so the crystal may be unstable against one.", "The hull is built from a list of measured and predicted phases of these elements, in the same method. Most of those were relaxed by a learned potential and then loosely by DFT, which in a few left the potential's cell as it was.", "In our tests the cohesive energies of 22 transition metals missed by 0.4 eV per atom on average, and a compound carries its elements' errors in proportion.", "The states at the Fermi level are averaged over about 0.1 eV.", "A label such as Nb1 counts that element's sites, in the structure's order.", "The formation energy is relative to bcc Nb, antiferromagnetic δ-Mn (lower in r²SCAN than its usual form) and fcc Cu.", "Our list of phases has no other structure of this formula, so none was compared.", "r²SCAN can give a metal moments that are too large, or that the real one lacks, and can choose the wrong order."], "caution": "Some of these results are doubtful; see the notes after them.", "values": {"formation_energy_eV_per_atom": 0.086, "energy_above_hull_meV_per_atom": 110, "cohesive_energy_eV_per_atom": 5.63, "band_gap_eV": 0.0, "states_at_fermi_level_per_eV_per_atom": 1.08, "unenhanced_sommerfeld_coefficient_mJ_per_K2_per_mol_of_atoms": 2.54, "density_g_per_cm3": 8.34, "volume_Å3_per_atom": 16.82, "magnetic_order": "antiferromagnetic", "kind_of_order_is_decided_in_this_method": true, "net_moment_μB_per_formula_unit": 0.0, "dimensions_of_bonding": 3, "is_polar": false, "nearest_neighbours_Å": {"Nb–Cu": 2.78, "Nb–Mn": 2.78, "Nb–Nb": 2.8}, "neighbours": {"Nb1": "12 Nb (4 at 2.80, 4 at 2.85 and 4 at 3.33 Å), 1 Mn at 2.99 Å and 1 Cu at 3.08 Å", "Nb2": "2 Mn at 2.78 Å, 2 Cu at 2.78 Å and 10 Nb at 2.80 to 3.33 Å", "Mn": "10 Nb (8 at 2.78 and 2 at 2.99 Å)", "Cu": "10 Nb (8 at 2.78 and 2 at 3.08 Å)"}, "shortest_distances_of_other_pairs_Å": {"Mn–Cu": 3.33}, "lowest_mixture_of_other_formulas": [{"formula": "Nb", "share_of_atoms": 0.719}, {"formula": "Mn2Cu", "space_group": "I4/mmm", "share_of_atoms": 0.188, "formation_energy_eV_per_atom": -0.118, "structure_is_from": "our own calculations"}, {"formula": "NbCu2", "space_group": "P6/mmm", "share_of_atoms": 0.094, "formation_energy_eV_per_atom": -0.02, "structure_is_by_analogy": true}], "energy_above_that_mixture_meV_per_atom": 110}, "structure": {"cell": {"a": 4.71, "c": 12.133}, "sites": [["Nb", "4e", 0, 0, 0.2462], ["Nb", "8g", 0, 0.5, 0.1215], ["Mn", "2a", 0, 0, 0], ["Cu", "2b", 0, 0, 0.5]], "relaxed_in": "r²SCAN", "before_relaxation": {"source": "a calculated one from the Alexandria database", "space_group": "I4/mmm", "cell": {"a": 4.599, "c": 12.642}, "sites": [["Nb", "4e", 0, 0, 0.2471], ["Nb", "8g", 0, 0.5, 0.1186], ["Mn", "2a", 0, 0, 0], ["Cu", "2b", 0, 0, 0.5]]}}, "notes_on_the_results": {"notes": ["In its magnetic order, a distortion strains the crystal by up to 0.5%, which is averaged out in the structure that is given."]}, "run_times": {"relaxation_and_ground_state": ["The learned potential PET-OMat, first guess at the structure, which DFT may not use (8 atoms): 16 s on 4 vCPUs (AMD EPYC).", "r²SCAN single point, 5 runs (8 atoms, spin-polarised): from 5 s (75 k-points) to 32 s (800 k-points) on 4 vCPUs, summing to 85 s.", "r²SCAN single point, 5 runs (16 atoms, spin-polarised): from 6 s (200 k-points, light settings) to 42 s (320 k-points) on 16 vCPUs, summing to 84 s.", "r²SCAN relaxation, 4 runs (spin-polarised): from 7 s (8 atoms, 256 k-points, 7 steps) to 52 s (16 atoms, 320 k-points, 4 steps) on 16 vCPUs, summing to 98 s.", "r²SCAN single point with band energies (16 atoms, 320 k-points, bands at 166 k-points, spin-polarised): 80 s on 16 vCPUs (Intel Xeon).", "Together these used 77 vCPU-minutes."]}}